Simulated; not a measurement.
{"formula": "AuZn2", "space_group": "I4/mmm", "property": "Mössbauer parameters", "of": {"nucleus": "197Au"}, "method": {"name": "r²SCAN", "program": "dft", "known_error": "Those of linear gold(I) were 11 to 38% too small, and those of square-planar gold(III) up to 1.9 mm/s off, most of all where the measured one is near zero."}, "notes": ["Spin–orbit coupling is left out, which can move the gradients at and beside Au. In our tests it moved some heavy elements' by next to nothing, and Bi's in Bi₂Se₃ by over half.", "The line was fitted to shifts from −1.47 to +2.45 mm/s, so one outside that range may be further off."], "caution": "The crystal's structure or ground state is in some doubt; see the notes after the results.", "values": {"sites": {"Au": {"isomer_shift_mm_per_s": null, "quadrupole_splitting_mm_per_s": -2.23, "Vzz_1e21_V_per_m2": -21.0, "asymmetry": 0, "Vzz_axis": "along c (towards a neighbouring Zn)"}}}, "structure": {"cell": {"a": 3.339, "c": 8.217}, "sites": [["Au", "2a", 0, 0, 0], ["Zn", "4e", 0, 0, 0.3313]], "relaxed_in": "r²SCAN", "starting_structure": "a calculated one, made by putting other elements into a structure from the Materials Project or the Crystallography Open Database and relaxing it with the learned potential PET-OMat"}, "ground_state": {"method": "r²SCAN", "program": "dft", "energy_above_hull_meV_per_atom": 22, "magnetic_order": "none"}, "notes_on_the_results": {"notes": ["The parameters are for atoms at rest. Velocities are for the γ ray of 77.3 keV. The splitting has the sign of eQVzz, for the ground level's tabulated quadrupole moment Q of +547 mb (Stone, IAEA, INDC(NDS)-0833, 2021).", "At Au the isomer shift comes out as +2.88 mm/s.", "By Löwdin's projections in the DFT code, Au's d orbitals hold 9.77 electrons, and dxy + dx²−y² − (dxz + dyz)/2 − dz² is +0.02, with z along the axis of Vzz. These counts move charge from anions to cations, so they compare only between sites with like neighbours, and to about 0.03 electron. A positive imbalance makes Vzz more positive, but uneven p orbitals, which aren't counted, often outweigh it.", "The isomer shift is against a source in Pt, from the density at the nucleus by a straight line that is fitted to the measured shifts of 12 sites. It misses those by nearly a fifth of their range, so the shift isn't given as a value.", "The remaining notes are on the crystal's structure and ground state.", "Another structure of this formula, one built by analogy with a form of Mg₂Au, in space group Pnma, lies 21 meV per atom below the crystal."]}, "run_times": {"this_property": ["r²SCAN single point with electric field gradients (3 atoms, 23,328 k-points): 45 s on 4 vCPUs (Intel Xeon).", "r²SCAN single point with electric field gradients on a coarser k-mesh as a check (3 atoms, 9,000 k-points): 45 s on 4 vCPUs (Intel Xeon).", "r²SCAN single point (3 atoms, 4,608 k-points): 20 s on 4 vCPUs (Intel Xeon).", "Together these used 7.3 vCPU-minutes."]}}